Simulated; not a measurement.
{"formula": "LaAs2", "space_group": "Cc", "property": "core-level binding energy in X-ray photoemission", "of": {"line": "As 3d5/2"}, "method": {"name": "HSE06 without the valence electrons' spin–orbit coupling, with a core electron taken out of one atom in a supercell of 48 atoms, and the valence electrons relaxed (ΔSCF)", "program": "dft", "known_error": "In our tests without moments, this calculation in HSE06 put 15 measured lines of elements past Ti too low by 0.4 to 2.8 eV, so only differences between one element's crystals should be set against measurements."}, "notes": ["The hole leaves the supercell charged. The DFT code adds 0.12 eV for its periodic images, with the electrons' permittivity of 15.5 to 16.5 that it gives in r²SCAN.", "Counted from the valence band's top, an energy tells as much of that top as of the atom's charge, and a spectrum that is counted from the Fermi level would lie higher.", "The sites of As are numbered as the structure lists them, and a value without a site is the mean over its atoms.", "The energies are the calculation's own, with no measured line to set their scale. In the supercell, the DFT code's search for a lower state of the electrons was off. Satellites, vibrations and surfaces are left out."], "structure": {"cell": {"a": 12.981, "b": 14.556, "c": 9.155, "beta": 134.81}, "sites": [["La", "4a", 0, 0.0405, 0], ["La", "4a", 0.1048, 0.4584, 0.304], ["La", "4a", 0.1833, 0.2218, 0.6023], ["La", "4a", 0.3898, 0.1973, 0.2067], ["As", "4a", 0.0803, 0.1286, 0.7864], ["As", "4a", 0.2029, 0.3772, 0.0967], ["As", "4a", 0.2926, 0.1274, 0.4276], ["As", "4a", 0.3136, 0.0256, 0.6752], ["As", "4a", 0.3201, 0.3735, 0.9687], ["As", "4a", 0.3947, 0.3725, 0.6937], ["As", "4a", 0.479, 0.1188, 0.9879], ["As", "4a", 0.4858, 0.2477, 0.6289]], "relaxed_in": "r²SCAN", "starting_structure": "a measured one from the Crystallography Open Database"}, "values": {"binding_energy_from_the_valence_band_top_eV": 39.76, "binding_energy_from_the_valence_band_top_by_site_eV": {"As1": 39.39, "As2": 39.24, "As3": 39.93, "As4": 40.26, "As5": 40.3, "As6": 39.37, "As7": 39.3, "As8": 40.32}, "counted_from": "the valence band's top"}, "ground_state": {"method": "r²SCAN", "program": "dft", "energy_above_hull_meV_per_atom": 0, "magnetic_order": "none"}, "notes_on_the_results": {"notes": ["The same calculation in plain r²SCAN gives a mean of 40.76 eV. Part of that difference is the core's own, and alike in all of the element's crystals.", "The remaining notes are on the crystal's structure and ground state.", "At its size, the gap in r²SCAN is typically 20 to 40% too narrow, by our tests, and can be under half the real one."]}, "run_times": {"this_property": ["HSE06 single point (24 atoms, 16 k-points): 74 s on 16 vCPUs (AMD EPYC).", "r²SCAN DFPT permittivity and Born charges with their ground state (24 atoms, 60 k-points, 60-point k-mesh for the density and further k-points of its own for the field's response): 2.9 min on 16 vCPUs (AMD EPYC).", "pydefect, image-charge correction: 2 s on 4 vCPUs (Intel Xeon).", "HSE06 ΔSCF core-level binding energy from a ground state and a spin-polarised core-hole run, 8 runs (48 atoms, 8 k-points): 43 to 98 min each on 32 vCPUs, summing to 10 h.", "r²SCAN single point (24 atoms, 16 k-points): 34 s on 4 vCPUs (AMD EPYC).", "r²SCAN ΔSCF core-level binding energy from a ground state and a spin-polarised core-hole run, 8 runs (48 atoms, 8 k-points): 2.3 to 2.8 min each on 16 vCPUs (AMD EPYC), summing to 19 min.", "Together these used 334 vCPU-hours."]}}